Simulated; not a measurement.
{"formula": "MgTi2O2(PO4)2", "space_group": "P2_1/c", "property": "effective masses", "method": {"name": "r²SCAN without spin–orbit coupling or phonons, as the bare bands' conductivity masses, averaged over each edge's carriers at 300 K", "program": "The DFT code and BoltzTraP2 26.3.1"}, "notes": ["A carrier's mass is the harmonic mean over directions.", "The distance to the next band is the least at one k-point, among the states within 0.1 eV of the edge.", "Coordinates of k are in the reciprocal axes of the conventional cell.", "The remaining notes are on the crystal's structure and ground state.", "In a wide-gap oxide of Ti, V, Nb, Ta, Mo or W, the gap in r²SCAN is typically 0 to 15% below the measured edge of absorption, by our tests."], "caution": "Some of these results are doubtful; see the notes after them.", "structure": {"cell": {"a": 7.36, "b": 7.404, "c": 7.323, "beta": 119.47}, "sites": [["Mg", "2a", 0, 0, 0], ["Ti", "4e", 0.2665, 0.2225, 0.793], ["P", "4e", 0.2444, 0.6216, 0.9947], ["O", "4e", 0.0593, 0.7481, 0.4134], ["O", "4e", 0.2139, 0.0034, 0.3136], ["O", "4e", 0.2313, 0.1607, 1.0015], ["O", "4e", 0.2592, 0.5083, 0.1768], ["O", "4e", 0.443, 0.7336, 0.0716]], "relaxed_in": "r²SCAN", "starting_structure": "a calculated one from the Materials Project"}, "values": {"electron_mass_mₑ": 5.8, "electron_masses_by_direction_mₑ": {"along b": 4.1, "at 24° from the normal to the bc plane": 4.5, "at 24° from c": 20}, "electron_density_of_states_mass_mₑ": 5.7, "effective_density_of_conduction_states_at_300_K_per_cm3": 3.4e+20, "conduction_bottom_at": "Γ", "distance_to_the_next_conduction_band_eV": 0.0, "hole_mass_mₑ": 3.6, "hole_masses_by_direction_mₑ": {"at 5° from a": 2.0, "at 5° from the normal to the ab plane": 5.7, "along b": 5.9}, "hole_density_of_states_mass_mₑ": 6.1, "effective_density_of_valence_states_at_300_K_per_cm3": 3.8e+20, "valence_top_at": "near k = (0.5, 0.43, 0)", "distance_to_the_next_valence_band_eV": 0.0}, "ground_state": {"method": "r²SCAN", "program": "dft", "energy_above_hull_meV_per_atom": 0, "magnetic_order": "none"}, "notes_on_the_results": {"on_the_method": {"known_error": "We have no test on bands as narrow as its electrons' and holes', whose masses depend strongly on the functional, and whose real carriers often hop as small polarons."}}, "run_times": {"this_property": ["r²SCAN single point with band energies, 5 runs (30 atoms, 36 k-points): from 9 s (bands at 52 k-points) to 32 s (bands at 320 k-points) on 16 vCPUs, summing to 2.1 min.", "BoltzTraP2, band interpolation and Boltzmann transport (30 atoms, 12 bands, 558 irreducible k-points): 8 s on 4 vCPUs (AMD EPYC).", "Together these used 34 vCPU-minutes."]}}